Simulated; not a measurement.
{"formula": "MnTiO4", "space_group": "P2_1/c", "property": "relaxed structure and formation energy", "method": {"name": "r²SCAN+U (U = 1.7 eV on Mn and 1.4 eV on Ti)", "program": "dft", "known_error": "On oxides and halides with a U in our tests, it missed measured formation enthalpies by 0.03 eV per atom and volumes by 1% on average. Its competing phases and elements may have used any of our builds. Put on one zero, their energies agreed within 0.13 meV per atom in nine of ten, but about one magnetic run in fifty ended in another state."}, "notes": ["A learned potential took the relaxation's first steps, and DFT finished it. No distortion of lower symmetry was looked for, except any that an order of spins or orbitals brings, so the crystal may be unstable against one.", "The hull is built from a list of measured and predicted phases of these elements, in the same method. Most of those were relaxed by a learned potential and then loosely by DFT, which in a few left the potential's cell as it was.", "The energies of the metals with a U, and of O₂, F₂ and Cl₂, each have a shift that is fitted to measured formation enthalpies.", "A label such as O1 counts that element's sites, in the structure's order.", "The formation energy is relative to Mn's fitted energy, Ti's fitted energy and O₂'s fitted energy.", "Its gap is called direct or indirect in the zone of the magnetic cell, which is twice as large as the crystal's primitive cell and folds its bands.", "In our tests on oxides, the gap in r²SCAN with a U missed measured ones by 0.5 eV on average, and was about as often too wide as too narrow.", "r²SCAN+U can choose the wrong magnetic order, or give one to a crystal that really has none."], "values": {"formation_energy_eV_per_atom": -2.55, "energy_above_hull_meV_per_atom": 18, "band_gap_eV": 1.37, "gap_is_direct": true, "least_direct_gap_eV": 1.37, "density_g_per_cm3": 4.68, "volume_Å3_per_atom": 9.87, "magnetic_order": "antiferromagnetic", "kind_of_order_is_decided_in_this_method": true, "net_moment_μB_per_formula_unit": 0.0, "dimensions_of_bonding": 3, "is_polar": false, "nearest_neighbours_Å": {"Mn–O": 1.88, "Ti–O": 1.93}, "neighbours": {"Mn": "6 O (2 at 1.88, 2 at 1.91 and 2 at 1.92 Å) [MnO₆ octahedron, angles 82 to 98°]", "Ti": "6 O (2 at 1.93 and 4 at 1.96 Å) [TiO₆ octahedron, angles 79 to 101°]", "O1": "2 Mn at 1.91 and 1.92 Å and 1 Ti at 1.96 Å", "O2": "1 Mn at 1.88 Å and 2 Ti at 1.93 and 1.96 Å"}, "shortest_distances_of_other_pairs_Å": {"Mn–Ti": 2.93, "Mn–Mn": 3.5, "Ti–Ti": 3.5}, "lowest_mixture_of_other_formulas": [{"formula": "MnO2", "space_group": "P4_2/mnm", "share_of_atoms": 0.5, "formation_energy_eV_per_atom": -1.836, "structure_is_from": "the Materials Project"}, {"formula": "TiO2", "space_group": "I4_1/amd", "share_of_atoms": 0.5, "formation_energy_eV_per_atom": -3.301, "structure_is_from": "the Materials Project"}], "energy_above_that_mixture_meV_per_atom": 18}, "structure": {"cell": {"a": 5.368, "b": 4.506, "c": 5.353, "beta": 113.8}, "sites": [["Mn", "2a", 0, 0, 0], ["Ti", "2d", 0.5, 0, 0.5], ["O", "4e", 0.1473, 0.2012, 0.3433], ["O", "4e", 0.3423, 0.6856, 0.6452]], "relaxed_in": "r²SCAN+U (U = 1.7 eV on Mn and 1.4 eV on Ti)", "before_relaxation": {"source": "a calculated one from the Alexandria database", "space_group": "P2_1/c", "cell": {"a": 5.445, "b": 4.568, "c": 5.431, "beta": 114.09}, "sites": [["Mn", "2a", 0, 0, 0], ["Ti", "2d", 0.5, 0, 0.5], ["O", "4e", 0.1501, 0.1999, 0.3461], ["O", "4e", 0.3445, 0.6872, 0.649]]}}, "notes_on_the_results": {"notes": ["Through its 6 O, Mn shares edges with 2 Ti, and corners with 4 Mn (Mn–O–Mn 132°) and 4 Ti. Through its 6 O, Ti shares edges with 2 Mn, and corners with 4 Mn and 4 Ti (Ti–O–Ti 128°).", "The TiO₂ in the mixture lies 8 meV per atom below its usual form, which is in space group P4_2/mnm (COD 9001681).", "Another structure of this formula, one from the Materials Project in space group I-4m2, lies 40 meV per atom above the crystal.", "The relaxed crystal is itself among the listed phases, one from Alexandria.", "Occupations of the d shells' natural orbitals, out of 1 for each spin, with U = 1.7 eV on Mn and 1.4 eV on Ti: Mn, majority 0.99 × 3, 0.48, 0.46 and minority 0.33, 0.31, 0.15, 0.14, 0.10; Ti, 0.30, 0.29, 0.18, 0.17, 0.12 in both spins."]}, "run_times": {"relaxation_and_ground_state": ["The learned potential PET-OMat, first guess at the structure, which DFT may not use (12 atoms): 11 s on 4 vCPUs (AMD EPYC).", "r²SCAN+U single point, 19 runs: from 6 s (12 atoms, 96 k-points, spin-polarised, light settings) to 2.0 min (24 atoms, 168 k-points, spin-polarised) on 4 vCPUs, summing to 9.8 min.", "r²SCAN+U relaxation, 2 runs (spin-polarised): 27 s (12 atoms, 160 k-points, 5 steps) and 54 s (24 atoms, 45 k-points, 6 steps) on 4 vCPUs (Intel Xeon 6975P-C).", "r²SCAN+U single point with band energies (24 atoms, 168 k-points, bands at 91 k-points, spin-polarised): 81 s on 4 vCPUs (Intel Xeon 6975P-C).", "r²SCAN+U single point with band energies (24 atoms, 168 k-points, bands at 25 k-points, spin-polarised): 3 s on one H100 GPU.", "Together these used 51 vCPU-minutes and 3 s of an H100."]}}